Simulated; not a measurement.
{"fragment": "RuCl2(CO)3", "formula": "RuC3O3Cl2", "face": "RuAl(110)", "about": "Part of a network of reactions for the thermal atomic layer deposition of RuAl on itself. The slab was cut from the crystal at rev-vdW-DF2's lattice (a = 2.993 Å), and is 6.3 Å thick, with its lowest 50% of atoms held and Al and Ru outermost. In rev-vdW-DF2 its surface energy is 42% above that of the lowest face that was tried, (100), at chemical potentials midway between those of the film's equilibria with its two neighbouring solids. In rev-vdW-DF2's tests of this slab with Cl, CO and an adatom, a finer k-mesh than the energies' moved an energy of adsorption by up to 0.007 eV (0.4%), a wider cell (where the site was the same) by 0.01 eV (0.6%), and more held layers by 0.05 eV (2.7%), where the percentages are of those energies' mean size. The clean slab has no moment in rev-vdW-DF2, but r²SCAN+rVV10 has a magnetic state that is 1 meV an atom lower, which isn't used.", "method": "Plane-wave PAW DFT. rev-vdW-DF2 made the structures and vibrations, from starts that learned potentials proposed, and r²SCAN+rVV10, optB88-vdW and RPBE are single points on those structures. optB88-vdW is close kin to rev-vdW-DF2, so their agreement shows little, and RPBE has no dispersion, so it binds large fragments too weakly. A star marks what is adsorbed. Each fragment is alone in its cell on a clean face, where a film that grows is crowded and rough. Energies are electronic, with no zero-point energy unless they say so. The slab is Al32Ru32, with its lowest 32 atoms held, in a cell of 1.01 nm² by 25 Å, with a dipole correction. Its k-mesh is 2×2 shifted for structures and 3×3 for energies, which are extrapolated from a Gaussian smearing of 0.2 eV. Each energy had a search for lower electronic states. rev-vdW-DF2's also tested for a magnet, and the other methods have spin only where it found one. Free molecules and solids were relaxed in rev-vdW-DF2 too, in cells and meshes of their own, and each method has one cutoff for them and the slab. Atoms count as bonded within 1.22 times the sum of their covalent radii plus 0.1 Å, and hollows of different stacking aren't told apart. Wavenumbers are with the slab held still, so by the reduced mass the stretch of a bond to one of its atoms is too low, by up to about half where that atom is much the lighter.", "search": "The learned potential PET-MAD relaxed 112 starts, which were made by bringing the free molecule down onto the face, and as that could put its centre on the slab, 72 more that were docked. It then tried 96 changes to the lowest. Another learned potential relaxed 144 more starts. DFT relaxed 5 of the proposed structures.", "known_errors": ["Against 9 binding energies of H, O and small molecules on Ru, Rh and Ir, derived from measurements, the mean absolute error was 0.33 eV (29% of the mean size) in rev-vdW-DF2, 0.49 (43%) in r²SCAN+rVV10, 0.33 (29%) in optB88-vdW and 0.29 (25%) in RPBE. In rev-vdW-DF2, all of them were too strong. RPBE's error is mostly that of NH₃ and two alkanes, which it binds too weakly or not at all. In rev-vdW-DF2, 7 differences between them of over 0.2 eV (0.61 on average) were 25% off, and 100% had the right sign. So rev-vdW-DF2 missed our pass mark (0.2 eV and 25%, with differences under 50% off and 85% right in sign). Trends between faces are barely tested. No measured case had a halogen, a precursor or a large ligand, or was on Mo or a compound.", "In all 26 whole reactions that were checked against tabulated enthalpies (of metal halides, carbonyls and RuO₄), all four methods put the way from the gaseous precursor to the film too far uphill, by a mean 1.6 to 1.9 eV a molecule (47% to 57% of the mean size). Their spread doesn't show this error, and how it's shared among the steps is unknown.", "A random 75 early fragments were searched again, about three times as hard and from another seed. In rev-vdW-DF2 that found a state over 0.1 eV lower (3% of a mean formation energy) in 6 of them, by at most 0.8 eV. The larger ones among them had had about 50 to 65 starts on PET-MAD, where later ones have 112."], "first_starts_that_became_something_else_on_PET-MAD": {"RuCl(CO)3* + Cl*": 44, "RuCl2(CO)2* + CO*": 2, "Ru(CO)3* + 2 Cl*": 2, "RuCl(CO)2* + CO* + Cl*": 1}, "adsorption_energy_eV": {"reaction": "RuCl2(CO)3(g) → RuCl2(CO)3*", "rev-vdW-DF2": -4.9, "r²SCAN+rVV10": -5.56, "optB88-vdW": -4.66, "RPBE": -2.7, "range": "2.86 eV, 64% of their mean size (0.90 eV without RPBE)", "signs": "agree"}, "formation_energy_eV": {"reaction": "Ru(solid) + 3 CH4(g) + 3 H2O(g) + 2 HCl(g) → RuCl2(CO)3* + 10 H2(g)", "rev-vdW-DF2": 1.13, "r²SCAN+rVV10": 1.23, "optB88-vdW": 0.95, "RPBE": 3.4, "range": "2.45 eV, 146% of their mean size (0.28 eV without RPBE)", "signs": "agree"}, "desorption": {"about": "Whole, by detailed balance with an ideal gas, assuming that every collision sticks with no barrier, on 15 sites a nm². It may react sooner. The adsorbate's atoms vibrate harmonically on a rigid slab, with imaginary modes and those under 50 cm⁻¹ raised to that, which understates the entropy of what is loosely bound.", "°C": [200, 300, 400], "rev-vdW-DF2_zero_point_change_on_adsorbing_eV": -0.06, "free_energy_of_adsorption_at_10_Pa_eV": {"rev-vdW-DF2": [-3.4, -3.08, -2.77], "r²SCAN+rVV10": [-4.05, -3.74, -3.43], "optB88-vdW": [-3.16, -2.84, -2.53], "RPBE": [-1.2, -0.88, -0.57]}, "log10_rate_constant_per_s": {"rev-vdW-DF2": [-32.5, -23.4, -17.1], "r²SCAN+rVV10": [-39.5, -29.2, -22.0], "optB88-vdW": [-30.0, -21.3, -15.3], "RPBE": [-9.1, -4.1, -0.7], "range": [30.4, 25.1, 21.3], "range_without_RPBE": [9.5, 7.9, 6.7]}}, "in_rev-vdW-DF2": {"bonded": "Ru to 2 Al and 2 Ru; C to 1 Al and 2 Ru (×2); O to 1 Ru (×2); Cl to 2 Ru (×2)", "bonds_to_the_slab_Å": {"Ru1–Al(s)": [2.67, 2.67], "Ru1–Ru(s)": [2.76, 2.83], "C2–Ru(s)": [2.1, 2.19], "C2–Al(s)": [2.34], "O3–Ru(s)": [2.27], "C6–Ru(s)": [2.1, 2.19], "C6–Al(s)": [2.34], "O7–Ru(s)": [2.27], "Cl8–Ru(s)": [2.48, 2.5], "Cl9–Ru(s)": [2.48, 2.5]}, "own_bonds_Å": {"Ru1–C2": 2.06, "C2–O3": 1.24, "Ru1–C4": 1.92, "C4–O5": 1.15, "Ru1–C6": 2.06, "C6–O7": 1.24, "Ru1–Cl8": 2.61, "Ru1–Cl9": 2.61}, "bader_charge_e": -2.16, "bader_charges_e": {"Ru1": 0.33, "C2": 0.33, "O3": -1.05, "C4": 0.97, "O5": -1.08, "C6": 0.33, "O7": -1.05, "Cl8": -0.46, "Cl9": -0.46}, "work_function_eV": {"clean": 4.91, "with_it": 5.33}, "d_band_centre_of_the_bonded_atoms_when_clean_eV": -0.83, "largest_move_of_a_slab_atom_Å": 0.32, "wavenumbers_cm-1": "57 59 107 108 114 130 139 152 155 182 196 197 224 253 275 329 355 359 384 400 415 439 476 551 1461 1485 2014", "poses_and_their_eV_above_it_on_the_structures_mesh": [["Ru to 2 Al and 2 Ru; C to 1 Al and 2 Ru (×2); O to 1 Ru (×2); Cl to 2 Ru (×2)", 0.0], ["Ru to 2 Al and 2 Ru; C to 1 Al and 2 Ru (×3); O to 1 Ru (×2); Cl to 2 Ru", 0.01], ["Ru to 2 Al and 2 Ru; C to 1 Al and 2 Ru (×2); O to 1 Ru (×2); Cl to 2 Ru (×2)", 0.1], ["Ru to 2 Al and 2 Ru; C to 1 Al and 2 Ru (×2); O to 1 Ru (×2); Cl to 1 Al and 1 Ru; Cl to 2 Ru", 0.13]], "structure_Å": "Ru1 0.00 0.00 2.02; C2 -1.98 -0.36 1.57; O3 -2.89 -0.82 2.27; C4 -0.52 0.37 3.83; O5 -0.84 0.59 4.91; C6 -0.32 1.98 1.57; O7 -0.19 3.00 2.27; Cl8 0.69 -2.51 2.15; Cl9 2.60 0.19 2.15; Al(s) 1.00 1.16 -0.17; Al(s) -0.76 -1.33 -0.17; Ru(s) 1.82 -1.29 0.28; Ru(s) -1.68 1.19 0.18; Ru(s) -3.31 -1.25 0.08; Ru(s) 0.07 3.53 0.08; Ru(s) 0.17 -3.70 0.03; Ru(s) 3.55 1.07 0.03"}, "run_times": ["a search for a fragment's poses with the learned potential PET-MAD (73 atoms): 863 s on 16 vCPUs (AMD EPYC).", "relaxations with a learned potential, and not DFT (73 atoms): 42 s on one shared H100.", "rev-vdW-DF2 relaxation of a slab, 6 runs (64 to 73 atoms): 22 to 307 s each on 16 vCPUs (AMD EPYC, Intel Xeon).", "rev-vdW-DF2 single point on a slab, with a search for lower electronic states, 4 runs (64 to 73 atoms): 15 to 615 s each on 16 vCPUs (AMD EPYC, Intel Xeon).", "r²SCAN+rVV10 single point on a slab, with a search for lower electronic states, 2 runs (64 to 73 atoms): 188 to 202 s each on 16 vCPUs (Intel Xeon).", "optB88-vdW single point on a slab, with a search for lower electronic states, 2 runs (64 to 73 atoms): 29 to 96 s each on 16 vCPUs (AMD EPYC, Intel Xeon).", "RPBE single point on a slab, with a search for lower electronic states, 2 runs (64 to 73 atoms): 24 to 38 s each on 16 vCPUs (AMD EPYC, Intel Xeon).", "rev-vdW-DF2 force constants of an adsorbate by finite differences in the DFT code, 2 runs (73 atoms): 288 to 1,175 s each on 16 vCPUs (AMD EPYC, Intel Xeon)."]}